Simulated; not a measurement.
{"formula": "ScNb", "space_group": "P2_1/m", "property": "electric field gradients and quadrupole couplings", "method": {"name": "r²SCAN", "program": "dft", "known_error": "In our tests on 74 crystals, 83 quadrupole couplings of various elements lay typically 10% from the measured ones, and within 25% four times in five, though small ones can be far off."}, "notes": ["The gradients are for atoms at rest. Vzz is the tensor's principal value of largest size. A coupling is the size of eQVzz/h, for the isotope's tabulated quadrupole moment Q (Stone, IAEA, INDC(NDS)-0833, 2021)."], "caution": "Some of these results are doubtful; see the notes after them.", "structure": {"cell": {"a": 2.985, "b": 4.784, "c": 5.958, "beta": 103.62}, "sites": [["Sc", "2e", 0.1799, 0.25, 0.3546], ["Nb", "2e", 0.4212, 0.25, 0.8813]], "relaxed_in": "r²SCAN", "starting_structure": "a calculated one from the Alexandria database"}, "values": {"sites": {"Sc": {"Vzz_1e21_V_per_m2": 1.7, "asymmetry": 0.71, "isotope": "45Sc", "quadrupole_coupling_size_MHz": 9.05, "highest_NQR_line_MHz": 1.84}, "Nb": {"Vzz_1e21_V_per_m2": -3.69, "asymmetry": 0.11, "Vzz_axis": "towards a neighbouring Nb", "isotope": "93Nb", "quadrupole_coupling_size_MHz": 28.6, "highest_NQR_line_MHz": 4.76}}}, "ground_state": {"method": "r²SCAN", "program": "dft", "energy_above_hull_meV_per_atom": 105, "magnetic_order": "none"}, "notes_on_the_results": {"notes": ["By Löwdin's projections, Nb's d orbitals hold 4.54 electrons, and dxy + dx²−y² − (dxz + dyz)/2 − dz² is +0.13, with z along the axis of Vzz. These counts move charge from anions to cations, so they compare only between sites with like neighbours, and to about 0.03 electron. A positive imbalance makes Vzz more positive, but uneven p orbitals, which aren't counted, often outweigh it.", "At Sc, a coarser mesh of k-points may change the gradient by up to a quarter, or by 0.04 × 10²¹ V/m² where it is small."]}, "run_times": {"this_property": ["r²SCAN single point with electric field gradients, 2 runs (4 atoms): 17 s (4,840 k-points) and 36 s (11,856 k-points) on 16 vCPUs (Intel Xeon).", "r²SCAN single point (4 atoms, 2,574 k-points): 19 s on 16 vCPUs (Intel Xeon).", "Together these used 19 vCPU-minutes."]}}